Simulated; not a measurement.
{"property": "XPS core-level shifts at a defect", "host": "4H-SiC", "formula": "SiC", "space_group": "P6_3mc", "defect": "B on a site of C next to an interstitial O", "symbol": "B_C–O_i(+1)", "charge": 1, "series": ["Core-level shifts of B in 4H-SiC", "Core-level shifts of O in 4H-SiC", "Core-level shifts of the host's atoms around a guest on a site of C next to an interstitial O in 4H-SiC"], "method": "Every value is calculated by DFT, and not measured, in the plane-wave PAW program VASP 6.6.1. The cell has 160 sites, on a lattice from r²SCAN in our DFT code, with one mean-value k-point, a cutoff of 410 eV and the PAW files B_GW, C, O and Si_GW. The start is the lowest state of this charge in an earlier search of many sites, shapes and spins, in r²SCAN and HSE06. Its relaxation is in the meta-GGA r²SCAN, as a closed shell. That state's bonds, charges and core levels are used to choose at most three atoms, within 5.5 Å of the defect. On that structure, r²SCAN, the screened hybrid HSE06 and the GGA PBEsol give each one's binding energy as the difference of two total energies (ΔSCF), without and with a whole core hole. Its electron leaves the cell, the valence electrons relax, and the atoms and the other core electrons are held. The hole has no spin, and there is no spin–orbit coupling. Such an energy holds a constant of the PAW file, so only its shift is given, from a reference in the same supercell. Our own code aligns each cell with the perfect one by its far atoms' core levels, and takes out the potential of a charged defect's images, as Kumagai and Oba's point charges (Phys. Rev. B 89, 195205) in the crystal's calculated static permittivity. Bader charges are from critic2, with the smooth valence density summed in the whole density's basins, so they can differ from all-electron ones. The warm-ups start from neutral atoms' density, which in a charged cell draws a harmless warning from VASP's mixer (BRMIX).", "definitions": "A positive shift is to a higher binding energy. It's that between two peaks of one sample, with one Fermi level, in the limit of few defects. A defect that moves the Fermi level also moves all the peaks together, which isn't counted. A charged defect's own potential is counted, with no screening by free carriers or by a nearby defect of the other sign. The initial-state part is from the Kohn–Sham core level in the ground state, and the screening part is the rest, which is negative where the electrons screen the hole better than at the reference. The final state is the one that an SCF with a closed shell reached, and there are no satellites, widths or intensities. Few atoms lie beside a dilute defect, so a shift doesn't show that its peak could be seen. A small v is a vacancy.", "lab_check": "This method missed its lab check, whose mark was a mean miss of 25%. On 36 shifts of a host's atom with one or two known bonds changed, r²SCAN's mean miss was 0.63 eV, or 56% of the measured shifts' mean size (59% in HSE06 and 52% in PBEsol). Of the 34 that were measured at 0.3 eV or more, it gave 33 the right sign and 1 almost no shift, but it gave the smaller shift of Si–H in silicon the wrong sign. All are lines of O, C, Si, Ge or As, so no metal's line was checked, and none was measured at a lone defect in a bulk crystal. They are of the same bond at a surface, at an interface or in a film, where its strain, screening and charge differ. Our shift was too large in 13 of the 14 where our defect was charged (mostly O–H), and too small in 15 of the 22 where it was neutral. On 6 shifts between two forms of a guest, mostly in heavily doped or implanted samples, r²SCAN's mean miss was 2.55 eV (89%), with every sign right. Most of that miss is from two shifts in SiO₂ between forms of opposite charge, which it made about 2.5 times too large.", "known_error": "In our tests in r²SCAN, a cell about twice as large moved 35 shifts at 16 charged defects by a mean 0.02 eV (1.5% of their mean size) and at most 0.08, and 12 shifts at 6 neutral ones by a mean 0.04 eV (6%) and at most 0.15, at a deep defect in silicon. A cutoff of 600 eV with harder PAW files for the light elements moved 20 shifts by a mean 0.01 eV (0.7%). Like atoms' core levels in the perfect cells differ by up to 0.04 eV, and mostly by under 0.01, so a shift of under 0.1 eV means little. Searching 61 defects again, with three times the random moves, found a lower state at 7 of their 183 stable charges (4%).", "notes": ["In our test on one pair of gas molecules, the frozen core of this PAW file for B made the B 1s shift 7% larger than all-electron ΔSCF's in PySCF.", "In our tests on a few gas molecules, the frozen core of this PAW file for Si made Si 2p shifts about 10% larger than all-electron ΔSCF's in PySCF with bonds to F or Cl, and about 20% with bonds to O."], "lines": [{"line": "B 1s", "atom": "B1", "which": "the defect's own B", "neighbours_in_r²SCAN": "1 O at 1.38 Å and 2 Si at 1.89 Å", "Bader_charge_in_r²SCAN_e": -0.5, "against": "the line of B_Si(-1) in the same crystal", "note": "With the hole the lowest empty level lies only 0.18 eV in r²SCAN and 0.13 eV in PBEsol above the highest filled one, at this k-point, and the far atoms feel only part of the charge that they do of a hole in the perfect crystal (62% in PBEsol). So some charge may have fallen towards that hole, or another final state may lie close by, and this shift is less sure.", "shift_eV": {"r²SCAN": 0.55, "HSE06": 0.76, "PBEsol": 0.47}, "agreement_between_methods": "The three methods agree on the sign. They span 0.29 eV, or 49% of their mean size.", "parts_in_r²SCAN_eV": {"initial_state": 0.52, "screening": 0.03}, "alignment_and_images_included_in_r²SCAN_eV": 0.79, "reference_sites_in_r²SCAN": [{"neighbours": "4 C at 1.77 to 1.78 Å", "Bader_charge_e": 1.7}]}, {"line": "O 1s", "atom": "O2", "which": "the defect's own O", "neighbours_in_r²SCAN": "1 B at 1.38 Å and 2 Si at 1.75 to 1.76 Å", "Bader_charge_in_r²SCAN_e": -1.74, "against": "the line of O_C(+2) in the same crystal", "shift_eV": {"r²SCAN": -0.68, "HSE06": -0.65, "PBEsol": -0.62}, "agreement_between_methods": "The three methods agree on the sign. They span 0.06 eV, or 9% of their mean size.", "parts_in_r²SCAN_eV": {"initial_state": -1.67, "screening": 0.99}, "alignment_and_images_included_in_r²SCAN_eV": -0.29, "reference_sites_in_r²SCAN": [{"neighbours": "4 Si at 2.00 to 2.02 Å", "Bader_charge_e": -1.66}]}, {"line": "Si 2p", "atom": "Si4", "which": "the Si whose bonds the defect changes most, or one of several such, which is on or near a site of its own, 1.8 Å from the nearest part of the defect", "neighbours_in_r²SCAN": "1 O at 1.76 Å and 3 C at 1.83 to 1.87 Å", "Bader_charge_in_r²SCAN_e": 2.82, "against": "the line of Si on the same kind of site in the perfect crystal", "shift_eV": {"r²SCAN": 1.42, "HSE06": 1.44, "PBEsol": 1.33}, "shift_from_the_mean_line_of_all_its_sites_eV": {"r²SCAN": 1.4, "HSE06": 1.42, "PBEsol": 1.31}, "agreement_between_methods": "The three methods agree on the sign. They span 0.11 eV, or 8% of their mean size.", "parts_in_r²SCAN_eV": {"initial_state": 1.28, "screening": 0.14}, "alignment_and_images_included_in_r²SCAN_eV": 0.37, "reference_sites_in_r²SCAN": [{"is_this_atom's": true, "share": 0.5, "neighbours": "4 C at 1.88 to 1.89 Å", "Bader_charge_e": 2.74, "shift_from_the_mean_eV": -0.02}, {"share": 0.5, "neighbours": "4 C at 1.89 to 1.90 Å", "Bader_charge_e": 2.73, "shift_from_the_mean_eV": 0.02}]}], "structure_in_r²SCAN": {"shape": "One B lies 0.50 Å from a 4-fold site of C, with 1 O at 1.38 Å and 2 Si at 1.89 Å. One O lies 0.88 Å from a 4-fold site of C, with 1 B at 1.38 Å and 2 Si at 1.75 to 1.76 Å. Those two atoms are 1.38 Å apart. The site of C that holds B and O is of kind 2 of 2, which has 4 Si at 1.89 Å in the perfect crystal.", "largest_force_eV_per_Å": 0.02, "triplet_above_the_closed_shell_at_this_structure_and_k_point_eV": 1.43, "nearest_and_most_shifted_atoms": {"columns": "atom, x, y and z (Å from the defect's middle), Bader charge (e), and initial-state shift (eV; B 1s, C 1s, O 1s and Si 2p) from its own site in the perfect crystal, or for one of the defect's own atoms from its reference", "rows": ["B1 -0.008 -0.568 0.395 -0.50 +0.52", "O2 0.008 0.569 -0.394 -1.74 -1.67", "Si3 0.000 1.920 0.712 +2.81 +1.24", "Si4 -0.005 -0.004 -2.060 +2.82 +1.28", "Si5 1.719 -1.183 0.872 +2.62 -0.35", "Si6 -1.735 -1.189 0.866 +2.63 -0.34", "C7 1.588 0.795 -2.462 -2.74 +0.37", "C8 -1.587 2.589 0.106 -2.74 +0.37", "C9 1.583 2.605 0.112 -2.74 +0.38", "C10 -1.598 0.793 -2.460 -2.74 +0.38", "C11 1.571 -2.894 0.141 -2.72 +0.31", "C12 -1.592 -2.904 0.138 -2.72 +0.31", "C13 -1.593 -1.069 2.732 -2.72 +0.35", "C14 1.582 -1.068 2.736 -2.72 +0.34", "Si15 1.560 2.565 -1.788 +2.74 +0.41", "Si16 -0.004 -0.178 3.261 +2.72 +0.55", "C17 -0.008 -1.857 -2.320 -2.70 +0.92", "C18 -0.001 1.603 2.570 -2.69 +0.92", "C19 3.095 -0.140 0.128 -2.73 +0.48", "C20 -0.006 -0.127 -4.905 -2.73 +0.47", "Si21 -0.008 -1.909 -4.277 +2.70 +0.57"]}, "references": {"B_Si(-1)": "One B lies on a 4-fold site of Si, with 4 C at 1.77 to 1.78 Å. The site of Si that holds B is of kind 2 of 2, which has 4 C at 1.89 to 1.90 Å in the perfect crystal.", "O_C(+2)": "One O lies on a 4-fold site of C, with 4 Si at 2.00 to 2.02 Å. The site of C that holds O is of kind 1 of 2, which has 4 Si at 1.88 to 1.90 Å in the perfect crystal."}, "primitive_cell_Å": ["3.0779 0.0000 0.0000", "-1.5390 2.6655 0.0000", "0.0000 0.0000 10.0772"], "supercell_matrix": [[0, 4, 0], [2, -1, -1], [-5, -2, 0]], "nearest_image_Å": 12.3}, "run_times": ["r²SCAN relaxation in VASP, with core levels and a triplet's single point, 3 runs (160 to 161 atoms): 277 to 726 s each on 16 vCPUs (AMD EPYC, Intel Xeon).", "r²SCAN relaxation of the perfect cell in VASP, with core levels and Bader charges (160 atoms): 369 s on 16 vCPUs (AMD EPYC).", "r²SCAN single point in VASP, and its Bader charges in critic2, 4 runs (160 to 161 atoms): 214 to 310 s each on 16 vCPUs (AMD EPYC, Intel Xeon).", "r²SCAN single points without a core hole and with each, in VASP, from a semilocal warm-up, 5 runs (160 to 161 atoms): 379 to 752 s each on 16 vCPUs (AMD EPYC, Intel Xeon).", "HSE06 single point without a core hole, in VASP, from a semilocal warm-up, 4 runs (160 to 161 atoms): 400 to 713 s each on 16 vCPUs (AMD EPYC).", "HSE06 single point with a core hole, in VASP, from a semilocal warm-up, 9 runs (160 to 161 atoms): 397 to 883 s each on 16 vCPUs (AMD EPYC).", "PBEsol single points without a core hole and with each, in VASP, from a semilocal warm-up, 5 runs (160 to 161 atoms): 113 to 403 s each on 16 vCPUs (AMD EPYC).", "PBEsol single point without a core hole, in VASP, from a semilocal warm-up (160 atoms): 72 s on 16 vCPUs (AMD EPYC)."]}